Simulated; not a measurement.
{"formula": "ScMgRu", "space_group": "Cmcm", "property": "Bader charges", "method": {"name": "r²SCAN, with Bader's analysis of the density", "program": "our DFT code", "known_error": "In our tests on over 100 crystals, our DFT code's and VASP's mean charges of an element differed by 0.01 e in the median, and by about 0.3 e at most, in perchlorates, where our DFT code's match a calculation with all the electrons."}, "notes": ["A Bader charge is not an oxidation state: in a salt it's usually smaller, and in an alloy it also counts how the atoms share the space.", "Our own script averages the atoms' charges, and gives any maximum of the density on a bond between two like atoms of a non-metal or metalloid to those atoms.", "Electrons between the atoms, as in an electride, count as an atom's unless the density has a maximum there."], "values": {"mean_charges_e": {"Sc": 1.45, "Mg": 1.35, "Ru": -2.8}, "mean_basin_volumes_Å3": {"Sc": 11.2, "Mg": 7.5, "Ru": 34.2}}, "structure": {"cell": {"a": 3.297, "b": 14.198, "c": 4.523}, "sites": [["Sc", "4c", 0, 0.0732, 0.25], ["Mg", "4c", 0, 0.7672, 0.25], ["Ru", "4c", 0, 0.4175, 0.25]], "relaxed_in": "r²SCAN", "starting_structure": "a calculated one from the Alexandria database"}, "ground_state": {"method": "r²SCAN", "program": "our DFT code", "energy_above_hull_meV_per_atom": 36, "magnetic_order": "none"}, "run_times": {"this_property": ["Our DFT code, r²SCAN single point with Bader charges (6 atoms, 900 k-points): 20 s on 4 vCPUs (AMD EPYC)."]}}